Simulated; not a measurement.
{"formula": "WO3", "space_group": "P-42_1m", "property": "refractive index and optical absorption", "method": {"name": "r²SCAN by independent particles, moved to HSE06's gap, without excitons, local fields, phonons or spin–orbit coupling", "program": "dft", "known_error": "In our tests on 54 crystals with direct gaps over 1.2 eV, it missed the refractive index measured below the gap by 3% on average, while Abbe numbers were about a quarter too high, and absorption near the edge was often only half the measured."}, "notes": ["If p, d or f levels of W form a band edge, spin–orbit coupling mixes them, which can brighten a weak or forbidden transition, though not one that parity forbids, and can shrink the spread between polarisations.", "The onsets share the error of HSE06's gap. In our tests on 25 oxides of early transition metals to which it gave 2 to 4 eV, HSE06 missed the measured gap, mostly an edge of absorption, by 0.4 eV on average, and was usually too wide.", "The remaining notes are on the crystal's structure and ground state.", "A crystal with this formula and space group has been made, but this one began from another, predicted structure, and needn't have the same arrangement of atoms.", "The gap in r²SCAN is typically 20 to 30% too narrow, by our tests.", "With spin–orbit coupling a gap in r²SCAN is usually too narrow, so it needn't be nearer the real one than the gap without."], "caution": "Some of these results are doubtful; see the notes after them.", "values": {"refractive_index_at_long_wavelengths": 2.25, "electronic_permittivity": 5.07, "refractive_index_at_589_nm": 2.37, "refractive_index_at_589_nm_by_polarisation": {"across c": 2.44, "along c": 2.21}, "birefringence_at_long_wavelengths": 0.165, "birefringence_at_589_nm": 0.225, "abbe_number": 14, "onset_of_direct_absorption_at_1_per_μm_eV": 3.73, "onset_above_band_gap_eV": 0.38, "onset_of_direct_absorption_at_10_per_μm_eV": 3.95, "direct_absorption_at_589_nm_per_μm": 0, "efficiency_of_an_ideal_solar_cell_0.5_μm_thick_by_direct_absorption_percent": 0.6}, "measured": ["Measured on WO3 (P21/c): electronic permittivity 5 (300 K).", "Measured on WO3 (P21/c): refractive index 2.3.", "Measured on WO3 (P21/c): refractive index 2.5 (single crystal, 298 K, mean of principal indices, modified Chaulnes method).", "Measured on WO3 (P21/c): size of the birefringence 0.42 (single crystal, 298 K, maximum birefringence, modified Chaulnes method)."], "structure": {"cell": {"a": 12.007, "c": 3.97}, "sites": [["W", "2c", 0, 0.5, 0.0831], ["W", "8f", 0.0767, 0.207, 0.9293], ["O", "2c", 0, 0.5, 0.5208], ["O", "4e", 0.2879, 0.7879, 0.0163], ["O", "8f", 0.0031, 0.3446, 0.0073], ["O", "8f", 0.0689, 0.8579, 0.9958], ["O", "8f", 0.0761, 0.2069, 0.491]], "relaxed_in": "r²SCAN", "starting_structure": "a calculated one from the Alexandria database"}, "ground_state": {"method": "r²SCAN", "program": "dft", "energy_above_hull_meV_per_atom": 10, "magnetic_order": "none"}, "notes_on_the_results": {"notes": ["Every transition is moved up by 0.89 eV, which makes the least direct gap 3.37 eV, as in HSE06. That is also its band gap, to within 0.02 eV.", "The transition across r²SCAN's least direct gap, at Z, is weak: its Kane energy 2|p|²/m is 0.01 eV, as a mean over polarisations (0.02 across c and 0.00 along c). That is summed over the 2 transitions within about 0.03 eV of the lowest. The first transition at that point whose mean Kane energy is 1 eV or more lies 0.81 eV higher.", "Direct absorption that is under 1 per μm, but can still matter in a thick piece, begins at the least direct gap of 3.37 eV.", "Some polarisation reaches 1 per μm at 3.72 eV, and at 4.19 eV all of them do, a spread of 0.47 eV. By axis, it is first reached at 3.72 eV across c and 4.19 eV along c.", "Up to 10 eV, the mean ε₂, smoothed, has peaks of 5.2 at 4.2 eV, 8.0 at 5.4 eV and 2.8 at 9.0 eV.", "Spin–orbit coupling, which is left out, narrows the least direct gap by 0.06 eV, and may move the onsets by as much.", "The remaining notes are on the crystal's structure and ground state.", "The crystal lies 10 meV per atom above another structure of this formula, a measured one (COD 2106293) in space group P-1.", "The ground state's band edges weren't searched for again with spin–orbit coupling, so its gap with that may be too wide."]}, "run_times": {"this_property": ["HSE06 single point with band energies (40 atoms, 20 k-points, bands at 7 k-points): 58 s on 32 vCPUs (AMD EPYC).", "r²SCAN single point with independent-particle optics, 2 runs (40 atoms, 32 k-points): 1.7 min (1 k-point for the optics, 107 empty bands) and 28 min (171 empty bands) on 4 vCPUs (AMD EPYC).", "Together these used 2.5 vCPU-hours."]}}